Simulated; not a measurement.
{"formula": "AgBiS2", "space_group": "R-3m", "property": "elastic stiffness", "method": {"name": "r²SCAN, from the stresses under strains of about 1% with the atoms relaxed, at 0 K", "program": "dft", "known_error": "In our tests of r²SCAN on semiconductors and insulators without moments, the bulk modulus was typically 6% from the measured one (167 crystals), and the shear modulus 4%, mostly too high (57)."}, "notes": ["The constants are the independent ones, in Voigt's notation, with x along a and y in the plane of a and b.", "The first three moduli are a polycrystal's, as Hill's means of Reuss's and Voigt's bounds, and they give the sound speeds and the Debye temperature. The hydrostatic bulk modulus is a single crystal's, in the limit of zero pressure. The minimum conductivity is Cahill's estimate of what vibrations alone would carry in the same solid fully disordered, at high temperature, and isn't the crystal's.", "An elastically stable crystal can still have unstable vibrations.", "The values leave out spin–orbit coupling.", "The remaining notes are on the crystal's structure and ground state.", "A measured crystal that otherwise matches it is reported with a distortion to a lower symmetry, which the calculated one lacks.", "r²SCAN puts Cu's and Ag's filled d levels too high, so such a compound's gap is typically 0.6 to 1.1 eV too narrow, and can close.", "With spin–orbit coupling a gap in r²SCAN is usually too narrow, so it needn't be nearer the real one than the gap without."], "structure": {"cell": {"a": 4.027, "c": 19.013}, "sites": [["Ag", "3a", 0, 0, 0], ["Bi", "3b", 0, 0, 0.5], ["S", "6c", 0, 0, 0.2525]], "relaxed_in": "r²SCAN", "starting_structure": "a calculated one from the Materials Project"}, "values": {"bulk_modulus_GPa": 67.7, "shear_modulus_GPa": 18.5, "young_modulus_GPa": 50.7, "poisson_ratio": 0.38, "elastically_stable": true, "elastic_constants_GPa": {"C11": 109, "C12": 55.8, "C13": 51.7, "C33": 81.3, "C44": 12.3, "C14": -1.1}, "density_g_per_cm3": 7.11, "hydrostatic_bulk_modulus_GPa": 66.7, "bulk_modulus_bounds_GPa": [66.7, 68.7], "shear_modulus_bounds_GPa": [17.3, 19.6], "universal_anisotropy_index": 0.69, "bulk_over_shear_modulus": 3.67, "young_moduli_along_x_y_z_GPa": [69.2, 69.2, 48.9], "linear_compressibilities_along_x_y_z_per_TPa": [3.67, 3.67, 7.63], "longitudinal_sound_speed_km_per_s": 3.6, "transverse_sound_speed_km_per_s": 1.61, "mean_sound_speed_km_per_s": 1.82, "debye_temperature_K": 192, "minimum_lattice_thermal_conductivity_W_per_m_K": 0.48}, "measured": ["The measured hardness is 0.738 GPa, a Vickers hardness, under 0.49 N, from two indentations, by microindentation, on natural grains, for the crystal whose published structure has space group P-3m1 (Harris and Thorpe, The Canadian Mineralogist, 1969).", "A hardness depends on the load, and on the sample's defects and grain size.", "Measured on AgBiS2 (phase not stated): density 7.02 g/cm³ (300 K, X-ray density).", "Measured on AgBiS2 (room-temperature phase, hexagonal, P-3m1): density 6.94 g/cm³ (298 K, X-ray).", "Measured on AgBiS2 (cation-disordered rock salt cubic, Fm-3m): longitudinal speed of sound 3047 m/s, or 3.047 km/s.", "Measured on AgBiS2 (cation-disordered rock salt cubic, Fm-3m): longitudinal speed of sound 3047 m/s.", "Measured on AgBiS2 (cation-disordered rock salt cubic, Fm-3m): transverse speed of sound 1476 m/s."], "ground_state": {"method": "r²SCAN", "program": "dft", "energy_above_hull_meV_per_atom": 10, "magnetic_order": "none"}, "notes_on_the_results": {"notes": ["The remaining notes are on the crystal's structure and ground state.", "The crystal lies 10 meV per atom above another structure of this formula, one from our own calculations in space group P3_121."]}, "run_times": {"this_property": ["r²SCAN relaxation in a fixed cell for the elastic constants, 4 runs (4 atoms, 700 k-points): from 11 s (4 steps) to 23 s (3 steps) on 16 vCPUs, summing to 61 s.", "r²SCAN relaxation in a fixed cell for the elastic constants (4 atoms, 700 k-points, 1 step): 26 s on 4 vCPUs (Intel Xeon).", "Together these used 18 vCPU-minutes."]}}